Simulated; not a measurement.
{"material": "A free film of polar orthorhombic (Pca2₁) ZrO2 with (100) faces, 6 layers of cations thick, in a 1×2 cell, at its crystal's own lattice, bare, doped with 1 × (1 Sn for Zr) in the cell", "series": ["A free film of polar orthorhombic (Pca2₁) ZrO2 with (100) faces, 6 layers of cations thick, in a 1×2 cell, at its crystal's own lattice, bare, doped with 1 × (a dopant's neutral group) in the cell. What changes is the dopant.", "A free film of ZrO2, 6 layers of cations thick, with 4 in each, at its crystal's own lattice, doped with 1 × (1 Sn for Zr) in the cell. What changes is the phase and its face.", "A free film of a compound in the phase polar orthorhombic (Pca2₁) with (100) faces, 6 layers of cations thick, in a 1×2 cell, at its crystal's own lattice, bare, doped with 1 × (1 Sn for the host's cation) in the cell. What changes is the compound."], "method": "Plane-wave PAW DFT in VASP 6.6.1, with static nuclei and a 600 eV cutoff, on a neutral periodic film of Zr23SnO48 with 14 Å of vacuum and a dipole correction. It was cut from the crystal's r²SCAN+rVV10 structure (indexed on a cell of 5.273, 5.062 and 5.085 Å at 90.0°, 90.0° and 90.0°), with a face of 5.062 × 10.169 Å at 90.0°. Energies are on a 2×1 k-mesh that is shifted off Γ. Levels are on a 2×1 one with Γ, which can miss a band's edge, and so are HSE06's energies, as differences from r²SCAN+rVV10's. One-shot HSE06 is HSE06's energy and levels on r²SCAN+rVV10's orbitals, without self-consistency. There is no vibrational energy, substrate or electrode. The cell has 24 cation sites, 4 in each layer, so the dopants aren't dilute. At each depth the learned potential PET-MAD, with an electrostatic term of ours, searched their sites and surroundings, from the undoped film's r²SCAN+rVV10 structure. The dopants stay in the named layers of cations, or for an anion beside them, and anything that only balances their charge may lie about a layer further. The middle is only 2 layers under a face's, so it isn't the bulk. It is both central layers, which dopants may share, so the sign of the vacuum's step there can depend on which the search took. r²SCAN+rVV10 relaxed the lowest few, with every atom free and steps from PET-MAD, and the other functionals' values are single points on the lowest that keeps the phase, or failing that the lowest. For the solution energy the undoped film takes up 1 cation of rutile SnO2 and gives off 1 cation of monoclinic ZrO2. By our own mark, a doped film keeps its phase if the bonds of the half of its cations that lie furthest from the dopants are, as vectors, within 0.16 Å of the undoped film's on average.", "known_errors": ["r²SCAN+rVV10's segregation energies, against 4 estimated from annealed surfaces (Y in ZrO2 and Al2O3, Ca in MgO and Mg in Al2O3): 143% off on average (our mark is 50%), and 3 are too large in size; 4 of 4 have the right sign. This missed our marks. Their trends across dopants, and the solution energies, are unchecked.", "The crystals' ionisation energies in HSE06, one-shot or self-consistent, against 9 from photoemission on oxides and GaN: 7% off on average (our mark is 10%), and 3 are too large in size; the changes between them are 71% off (mark 50%), and 24 of 27 go the right way. This missed our marks.", "A search with twice the effort, from another seed, found a lower form, by over 0.05 eV a cell, in 3 of 35 of the dopants' depths that keep their phase. The largest gain was 1.05 eV a cell, or 70% of their mean solution energy.", "In PBEsol, Quantum ESPRESSO's energies for each area differ from VASP's by 1.1% on average, in 82 of our bare films.", "On average over the 319 of our bare ZrO2 films that had both, one-shot HSE06 differs from self-consistent HSE06 by 0.2% in the energy for each area, +0.05 eV (+0.6%) in the ionisation energy and +0.12 eV (+2.4%) in the gap.", "A dopant's own empty level may be further off. One-shot gaps are wider than self-consistent ones by 10% in TiO2, 32% in CeO2, and within 5% of them in our other compounds that had both.", "A doped film often has several nearly tied forms, and which is lowest can change the vacuum's step by 1 eV, or as much as its whole size."], "doubts": ["Some of these results are doubtful; see the notes after them."], "thickness_at_the_crystal's_density_nm": 1.58, "segregation_energy_eV_per_Sn": {"about": "The film's energy with the dopants there, over that with them in its middle.", "in the top layer": {"r²SCAN+rVV10": -0.297, "r²SCAN": -0.28, "PBEsol": -0.324, "LDA": -0.368, "one-shot HSE06": -0.304, "methods_agree_on_the_sign": "yes"}, "in the second layer": {"r²SCAN+rVV10": -0.068, "r²SCAN": -0.06, "PBEsol": -0.07, "LDA": -0.079, "one-shot HSE06": -0.055, "methods_agree_on_the_sign": "yes"}}, "about_the_edges": "Against the vacuum beside each face. The film's own edges are its last filled and first empty levels, wherever in the film they lie.", "the_undoped_film's_own_edges_eV": {"r²SCAN+rVV10": {"top": {"ionisation_energy": 7.57, "electron_affinity": 3.57}, "bottom": {"ionisation_energy": 7.57, "electron_affinity": 3.57}, "gap": 4.01}, "one-shot HSE06": {"top": {"ionisation_energy": 8.34, "electron_affinity": 3.12}, "bottom": {"ionisation_energy": 8.34, "electron_affinity": 3.12}, "gap": 5.21}}, "about_the_sites": "Coordinations are Hoppe's effective ones, with their weighted bond lengths, and charges are Bader's.", "with_the_dopants": {"in the top layer": {"search": "PET-MAD relaxed 180 starts, of which 85 left the phase, and r²SCAN+rVV10 relaxed 2. Of PET-MAD's starts, 6 came from the forms that like dopants or hosts take. The others ended -0.06 (out of the phase) eV from this one.", "r²SCAN+rVV10_change_in_the_bonds_far_from_them_A": 0.01, "that_change_in_each_layer_from_the_top_A": [0.12, 0.08, 0.02, 0.01, 0.01, 0.01], "solution_energy_eV_per_Sn": {"r²SCAN+rVV10": -0.02, "r²SCAN": -0.014, "PBEsol": -0.073, "LDA": -0.074, "one-shot HSE06": -0.028, "methods_agree_on_the_sign": "too close to tell"}, "change_from_the_undoped_film_in_the_top's_vacuum_over_the_bottom's_eV": {"r²SCAN+rVV10": -0.1, "r²SCAN": -0.1, "PBEsol": -0.09, "LDA": -0.1}, "the_film's_own_edges_eV": {"r²SCAN+rVV10": {"top": {"ionisation_energy": 7.48, "electron_affinity": 4.07}, "bottom": {"ionisation_energy": 7.58, "electron_affinity": 4.17}, "gap": 3.41}, "one-shot HSE06": {"top": {"ionisation_energy": 8.25, "electron_affinity": 3.69}, "bottom": {"ionisation_energy": 8.35, "electron_affinity": 3.79}, "gap": 4.55}}, "r²SCAN+rVV10_sites": [{"what": "Sn", "depth_under_the_top_layer_A": -0.18, "coordination": 4.0, "bond_A": 1.981, "bader_charge_e": 2.4}]}, "in the second layer": {"search": "PET-MAD relaxed 180 starts, of which 15 left the phase, and r²SCAN+rVV10 relaxed 2. Of PET-MAD's starts, 6 came from the forms that like dopants or hosts take. The others ended +0.07 eV from this one.", "r²SCAN+rVV10_change_in_the_bonds_far_from_them_A": 0.01, "that_change_in_each_layer_from_the_top_A": [0.08, 0.12, 0.04, 0.01, 0.01, 0.0], "solution_energy_eV_per_Sn": {"r²SCAN+rVV10": 0.208, "r²SCAN": 0.205, "PBEsol": 0.181, "LDA": 0.215, "one-shot HSE06": 0.221, "methods_agree_on_the_sign": "yes"}, "change_from_the_undoped_film_in_the_top's_vacuum_over_the_bottom's_eV": {"r²SCAN+rVV10": 0.19, "r²SCAN": 0.19, "PBEsol": 0.18, "LDA": 0.18}, "the_film's_own_edges_eV": {"r²SCAN+rVV10": {"top": {"ionisation_energy": 7.58, "electron_affinity": 3.76}, "bottom": {"ionisation_energy": 7.39, "electron_affinity": 3.57}, "gap": 3.82}, "one-shot HSE06": {"top": {"ionisation_energy": 8.35, "electron_affinity": 3.32}, "bottom": {"ionisation_energy": 8.16, "electron_affinity": 3.13}, "gap": 5.03}}, "r²SCAN+rVV10_sites": [{"what": "Sn", "depth_under_the_top_layer_A": 2.95, "coordination": 5.7, "bond_A": 2.063, "bader_charge_e": 2.56}]}, "in the middle": {"search": "PET-MAD relaxed 179 starts, of which 17 left the phase, and r²SCAN+rVV10 relaxed 3. Of PET-MAD's starts, 5 came from the forms that like dopants or hosts take. The others ended -0.20 (out of the phase) and +0.04 eV from this one.", "r²SCAN+rVV10_change_in_the_bonds_far_from_them_A": 0.03, "that_change_in_each_layer_from_the_top_A": [0.05, 0.1, 0.13, 0.05, 0.02, 0.02], "solution_energy_eV_per_Sn": {"r²SCAN+rVV10": 0.276, "r²SCAN": 0.265, "PBEsol": 0.251, "LDA": 0.293, "one-shot HSE06": 0.276, "methods_agree_on_the_sign": "yes"}, "change_from_the_undoped_film_in_the_top's_vacuum_over_the_bottom's_eV": {"r²SCAN+rVV10": 0.2, "r²SCAN": 0.2, "PBEsol": 0.19, "LDA": 0.19}, "the_film's_own_edges_eV": {"r²SCAN+rVV10": {"top": {"ionisation_energy": 7.59, "electron_affinity": 3.78}, "bottom": {"ionisation_energy": 7.38, "electron_affinity": 3.57}, "gap": 3.81}, "one-shot HSE06": {"top": {"ionisation_energy": 8.35, "electron_affinity": 3.33}, "bottom": {"ionisation_energy": 8.15, "electron_affinity": 3.13}, "gap": 5.02}}, "r²SCAN+rVV10_sites": [{"what": "Sn", "depth_under_the_top_layer_A": 5.62, "coordination": 5.7, "bond_A": 2.064, "bader_charge_e": 2.56}]}}, "r²SCAN+rVV10_structure_with_the_dopants_in_the_top_layer": {"cell_A": [[5.062, 0.0, 0.0], [0.0, 10.169, 0.0], [0.0, 0.0, 29.3]], "fractional_positions": {"O": "0.4805 0.4911 0.7617; 0.5033 0.0012 0.7604; 0.0075 0.7616 0.7574; 0.9894 0.2577 0.7572; 0.9521 0.5263 0.7014; 0.9951 0.0240 0.6980; 0.4948 0.7417 0.6948; 0.4650 0.2398 0.6926; 0.4759 0.4931 0.6728; 0.5234 0.9842 0.6695; 0.9700 0.7772 0.6648; 0.9382 0.2885 0.6631; 0.0491 0.5394 0.6098; 0.0582 0.0413 0.6087; 0.5259 0.7489 0.5992; 0.5209 0.2485 0.5977; 0.5240 0.4991 0.5841; 0.5289 0.0005 0.5821; 0.0534 0.7931 0.5721; 0.0477 0.2904 0.5717; 0.9411 0.5443 0.5195; 0.9434 0.0426 0.5184; 0.4686 0.7496 0.5066; 0.4687 0.2503 0.5059; 0.4678 0.4998 0.4937; 0.4696 0.0000 0.4928; 0.9423 0.2939 0.4809; 0.9426 0.7931 0.4808; 0.0518 0.5422 0.4282; 0.0519 0.0418 0.4277; 0.5270 0.7495 0.4163; 0.5266 0.2497 0.4159; 0.5247 0.4991 0.4018; 0.5248 0.9993 0.4013; 0.0507 0.2899 0.3907; 0.0515 0.7901 0.3905; 0.9565 0.5330 0.3363; 0.9574 0.0325 0.3359; 0.4788 0.7491 0.3275; 0.4791 0.2492 0.3273; 0.4797 0.4982 0.3073; 0.4803 0.9982 0.3070; 0.9614 0.2765 0.3002; 0.9606 0.7767 0.3001; 0.9986 0.5097 0.2435; 0.9990 0.0098 0.2433; 0.4898 0.7463 0.2384; 0.4906 0.2467 0.2383", "Sn": "0.2486 0.1265 0.7343", "Zr": "0.2499 0.6223 0.7301; 0.7268 0.3760 0.7241; 0.7542 0.8784 0.7235; 0.7349 0.6217 0.6415; 0.7420 0.1235 0.6390; 0.2605 0.8772 0.6322; 0.2512 0.3721 0.6314; 0.2609 0.6242 0.5507; 0.2631 0.1231 0.5490; 0.7328 0.3747 0.5405; 0.7369 0.8735 0.5402; 0.7348 0.6239 0.4596; 0.7364 0.1244 0.4590; 0.2619 0.3735 0.4497; 0.2616 0.8734 0.4496; 0.2583 0.6248 0.3681; 0.2583 0.1248 0.3678; 0.7374 0.3736 0.3594; 0.7380 0.8736 0.3593; 0.7396 0.6277 0.2750; 0.7402 0.1277 0.2748; 0.2535 0.3726 0.2702; 0.2529 0.8727 0.2701"}}, "notes_on_the_results": {"doubts": ["The film with the dopants in the top layer is only metastable. Another, in which the bonds far from them change by 0.30 Å, lies 0.06 eV a cell lower in r²SCAN+rVV10. No barrier towards the lower film was calculated, so this one may only rest on a shoulder on the way there.", "The film with the dopants in the middle is only metastable. Another, in which the bonds far from them change by 0.31 Å, lies 0.20 eV a cell lower in r²SCAN+rVV10. No barrier towards the lower film was calculated, so this one may only rest on a shoulder on the way there.", "The undoped film may have such a lower form too, whether or not its own record has found one, so this doesn't show that the dopants cause it."]}, "run_times": ["a crystal's r²SCAN+rVV10 relaxation in VASP, with steps from PET-MAD, 2 runs (12 atoms): 274 to 1,361 s each on 16 vCPUs (AMD EPYC).", "a search of the faces with the learned potential PET-MAD, 4 runs (36 to 72 atoms): 157 to 364 s each on 16 vCPUs (AMD EPYC, Intel Xeon).", "a film's r²SCAN+rVV10 relaxation in VASP, with steps from PET-MAD, 12 runs (36 to 72 atoms): 689 to 2,421 s each on 16 vCPUs (AMD EPYC, Intel Xeon).", "a search of the dopants' sites with the learned potential PET-MAD, 6 runs (72 atoms): 134 to 221 s each on 32 vCPUs (AMD EPYC, Intel Xeon).", "a search of the dopants' sites with the learned potential PET-MAD, 3 runs (72 atoms): 101 to 140 s each on 8 vCPUs (AMD EPYC).", "a film's single points in VASP, in r²SCAN+rVV10, r²SCAN, PBEsol and the LDA, with Bader's charges by critic2, 4 runs (72 atoms): 1,778 to 2,132 s each on 16 vCPUs (AMD EPYC).", "a film's one-shot HSE06 single point in VASP, after one in r²SCAN+rVV10, 4 runs (72 atoms): 1,255 to 2,417 s each on 16 vCPUs (AMD EPYC, Intel Xeon).", "a crystal's single points in VASP, in r²SCAN+rVV10, r²SCAN, PBEsol and the LDA, with Bader's charges by critic2, 2 runs (6 to 24 atoms): 200 to 497 s each on 8 vCPUs (AMD EPYC).", "a crystal's one-shot HSE06 single point in VASP, after one in r²SCAN+rVV10 (24 atoms): 267 s on 16 vCPUs (AMD EPYC).", "a crystal's r²SCAN+rVV10 relaxation in VASP, with steps from PET-MAD (6 atoms): 271 s on 8 vCPUs (AMD EPYC).", "a crystal's one-shot HSE06 single point in VASP, after one in r²SCAN+rVV10, 2 runs (6 to 12 atoms): 160 to 197 s each on 8 vCPUs (AMD EPYC).", "a crystal's single points in VASP, in r²SCAN+rVV10, r²SCAN, PBEsol and the LDA, with Bader's charges by critic2 (12 atoms): 179 s on 16 vCPUs (AMD EPYC)."]}